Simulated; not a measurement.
{"formula": "MnFeAl", "space_group": "P4/nmm", "property": "electric field gradients and quadrupole couplings", "method": {"name": "r²SCAN", "program": "dft", "known_error": "In our tests on 74 crystals, none a known magnet or with a U, 83 quadrupole couplings lay typically 10% from the measured ones, but small ones can be far off, and in four salts with nearly degenerate d orbitals Fe's Mössbauer splittings were mostly 1.6 to 3 times too large."}, "notes": ["The gradients are for atoms at rest. Vzz is the tensor's principal value of largest size. A coupling is the size of eQVzz/h, for the isotope's tabulated quadrupole moment Q (Stone, IAEA, INDC(NDS)-0833, 2021).", "The gradients are those of the magnetic state, whose order, uneven filling of the orbitals or slight distortion can give a site a gradient or an asymmetry that the structure's symmetry forbids. Where it makes a site's atoms differ, the largest is given. An NQR line leaves out the hyperfine field of that order, which would split it.", "The remaining notes are on the crystal's structure and ground state.", "r²SCAN puts the magnetic metals Cr, Fe and Co too low in energy beside many of their compounds, so one that has been made can seem unstable, most of all where that element is among its competing phases.", "r²SCAN can give a metal moments that are too large, or that the real one lacks, and can choose the wrong order.", "r²SCAN's large moments on Mn made several metals' volumes over 5% too large in our tests."], "caution": "Some of these results are doubtful; see the notes after them.", "values": {"sites": {"Mn": {"Vzz_1e21_V_per_m2": -1.72, "asymmetry": 0.0, "isotope": "55Mn", "quadrupole_coupling_size_MHz": 13.7, "highest_NQR_line_MHz": 4.12}, "Fe": {"Vzz_1e21_V_per_m2": 1.35, "asymmetry": 0.0}, "Al": {"Vzz_1e21_V_per_m2": -1.0, "asymmetry": 0.0, "Vzz_axis": "along c (towards a neighbouring Fe)", "isotope": "27Al", "quadrupole_coupling_size_MHz": 3.53, "highest_NQR_line_MHz": 1.06}}}, "structure": {"origin_choice": 2, "cell": {"a": 3.005, "c": 8.894}, "sites": [["Mn", "2c", 0.25, 0.25, 0.0848], ["Fe", "2c", 0.25, 0.25, 0.4309], ["Al", "2c", 0.25, 0.25, 0.7292]], "relaxed_in": "r²SCAN", "starting_structure": "a calculated one from the Alexandria database"}, "ground_state": {"method": "r²SCAN", "program": "dft", "energy_above_hull_meV_per_atom": 45, "magnetic_order": "antiferromagnetic"}, "notes_on_the_results": {"notes": ["By Löwdin's projections, Al's p orbital along the axis of Vzz holds 1.02 electrons, and the two across it 0.86 each on average. These counts move charge from anions to cations, so they compare only between sites with like neighbours, and to about 0.03 electron. In our tests an imbalance of under 0.2 electron followed the gradient poorly.", "At Mn and Fe, a coarser mesh of k-points may change the gradient by up to a quarter, or by 0.04 × 10²¹ V/m² where it is small."]}, "run_times": {"this_property": ["r²SCAN single point with electric field gradients, 2 runs (12 atoms, spin-polarised): 22 s (512 k-points) and 36 s (1,156 k-points) on 16 vCPUs (AMD EPYC).", "r²SCAN single point (12 atoms, 512 k-points, spin-polarised): 23 s on 16 vCPUs (AMD EPYC).", "Together these used 22 vCPU-minutes."]}}